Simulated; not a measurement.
{"formula": "BaPtZn2", "space_group": "R-3m", "property": "optical response and colour of a metal", "method": {"name": "r²SCAN", "program": "dft", "known_error": "In our tests on 21 metals, its reflectance near 633 nm missed the measured one by 4 percentage points in the median, but by 19 to 28 in copper, TiN and AuAl₂, and in an earlier test by 38 in VN."}, "notes": ["The spectrum is that of independent particles, without local fields or spin–orbit coupling. The free electrons' damping isn't calculated, but taken as 0.1 eV. The transitions between bands are smeared by 0.1 eV, and their lifetimes, which would smooth peaks and dips, are left out.", "A reflectance is a flat surface's at normal incidence, and the colour is that of its mirror reflection in daylight. They and ε are means over polarisations. The film is free-standing and has that mean ε, and the sunlight is AM1.5G. The sphere is far smaller than the wavelength, and a value for a range is a mean over photon energy.", "The lowest plasmon is taken as the first energy at which ε₁ rises through zero with an ε₂ under 2, or under 5 if that zero is sharp. The strongest peak of energy loss can lie far higher. Over 8 eV ε₁ often grazes zero, so the plasmon can be many eV wide, and another zero could have counted. Its energy hasn't been tested against measurement."], "structure": {"cell": {"a": 4.398, "c": 17.067}, "sites": [["Ba", "3a", 0, 0, 0], ["Pt", "3b", 0, 0, 0.5], ["Zn", "6c", 0, 0, 0.1936]], "relaxed_in": "r²SCAN", "starting_structure": "a calculated one from the Alexandria database"}, "values": {"unscreened_plasma_energy_of_free_electrons_eV": 4.72, "least_unscreened_plasma_energy_over_polarisations_eV": 2.39, "polarisation_of_plasmon_and_onset": "across c", "lowest_plasmon_eV": 10.17, "interband_onset_eV": null, "reflectance_percent": {"450 nm": 47, "550 nm": 51, "633 nm": 55, "650 nm": 56}, "permittivity_at_633_nm": {"ε1": -5.7, "ε2": 10}, "interband_ε2": {"0.5 eV": 33, "0.75 eV": 30, "1 eV": 28, "1.25 eV": 21, "1.5 eV": 17, "2 eV": 9.8, "3 eV": 7.2, "5 eV": 4.6}, "plasmonic_quality_−ε1/ε2_at_633_nm": 0.55, "colour_CIELAB": {"L*": 77, "a*": 1, "b*": 5, "C*": 5}, "sunlight_absorbed_by_an_opaque_piece_percent": 41, "daylight_through_a_10_nm_film_percent": 42, "width_of_hyperbolic_range_eV": 0.0, "absorption_of_a_small_sphere_in_water_um2_per_um3": {"400 to 700 nm": 26, "700 to 1350 nm": 5.9}, "mean_interband_ε2_from_800_to_2500_nm": 26}, "ground_state": {"method": "r²SCAN", "program": "dft", "energy_above_hull_meV_per_atom": 13, "magnetic_order": "none"}, "notes_on_the_results": {"notes": ["The free electrons' plasma energy is 4.72 eV (5.5 across c and 2.4 along c). The plasmon is given for light polarised across c, where the crystal conducts best. That polarisation's ε₁ first rises through zero at 6.61 eV, but with an ε₂ of 2.1 that is too damped to count as a plasmon. With such a loss a zero counts only if its width is under a fifth of its energy, and this one's width is 2.35 eV. The lowest zero that is sharp, or has little loss, is the plasmon at 10.17 eV.", "Up to 8 eV, the mean ε₂ of the transitions between bands has a local peak of 5.3 at 5.5 eV. For light polarised across c, the ε₂ of the transitions between bands is already over 1 at 0.3 eV, the lowest energy that is looked at, so no onset is given. A clear window, in which it stays under 1 just above the plasmon, is looked for only where the plasmon lies under 5 eV.", "At 633 nm, by axis, ε is −9.1 + 12i across c and 1.1 + 7.4i along c. Depending on the polarisation, it reflects 65% across c and 34% along c, a contrast of 30 points by the unrounded values.", "Between 0.5 and 5 eV, a small sphere of it in water absorbs with its most prominent peak at 3.84 eV, where its cross-section for each volume is 72 μm² per μm³ and ε is −2.0 + 4.2i for the polarisation that absorbs most. The sphere's plasmon needs ε₁ near −3.5 and a small ε₂.", "From 1.76 eV to 5.57 eV, ε₁ is negative for one polarisation and positive for another, and that is the widest of several such stretches. But to count as hyperbolic it has to be larger in size than ε₂ in both, and no such range is 0.05 eV wide. Within that stretch it comes nearest at 2.62 eV, where ε is −6.2 + 7.0i across c and 5.0 + 5.6i along c.", "The remaining notes are on the crystal's structure and ground state.", "The crystal lies 13 meV per atom above another structure of this formula, one built by analogy with a form of BaPtCd₂, in space group Cmcm."]}, "run_times": {"this_property": ["r²SCAN single point with independent-particle optics (4 atoms, 700 k-points, 175-point k-mesh for the optics, 65 bands, k·p interpolation between the k-points): 42 s on 4 vCPUs (Intel Xeon)."]}}